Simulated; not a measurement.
{"formula": "C8H2Cl2N2O2", "space_group": "Pnma", "property": "band gap", "method": {"name": "HSE06, without phonons or spin–orbit coupling, but for the values that name the coupling", "program": "dft", "known_error": ""}, "values": {"band_gap_eV": 2.84, "gap_type": "direct", "valence_top_at": "Γ", "conduction_bottom_at": "Γ", "least_direct_gap_eV": 2.84, "band_gap_with_spin_orbit_eV": 2.84}, "structure": {"cell": {"a": 16.314, "b": 6.235, "c": 8.446}, "sites": [["C", "4c", 0.0321, 0.25, 0.1045], ["C", "4c", 0.2778, 0.25, 0.4658], ["C", "4c", 0.3084, 0.25, 0.3093], ["C", "4c", 0.3308, 0.25, 0.5955], ["C", "4c", 0.3935, 0.25, 0.2892], ["C", "4c", 0.4166, 0.25, 0.5755], ["C", "4c", 0.4256, 0.25, 0.1343], ["C", "4c", 0.4468, 0.25, 0.4208], ["H", "4c", 0.203, 0.25, 0.195], ["H", "4c", 0.4496, 0.25, 0.801], ["O", "4c", 0.263, 0.25, 0.1792], ["O", "4c", 0.4713, 0.25, 0.6915], ["N", "4c", 0.1017, 0.25, 0.1295], ["N", "4c", 0.452, 0.25, 0.0075], ["Cl", "4c", 0.174, 0.25, 0.4932], ["Cl", "4c", 0.2932, 0.25, 0.7844]], "relaxed_in": "r²SCAN+rVV10", "starting_structure": "a measured one from the Crystallography Open Database"}, "ground_state": {"method": "r²SCAN+rVV10", "program": "dft", "energy_above_hull_meV_per_atom": 306, "band_gap_eV": 2.12, "magnetic_order": "none"}, "notes_on_the_results": {"notes": ["Spin–orbit coupling doesn't change the gap in r²SCAN on this structure, and so is taken not to change HSE06's.", "The remaining notes are on the crystal's structure and ground state.", "Its volume ends 6% smaller than in the measured structure from which it began. The calculation leaves out thermal and zero-point expansion."]}, "run_times": {"this_property": ["HSE06 single point with band energies (64 atoms, 8 k-points, bands at 4 k-points): 56 s on 32 vCPUs (Intel Xeon).", "r²SCAN single point (64 atoms, 12 k-points): 25 s on 4 vCPUs (Intel Xeon).", "r²SCAN single point (64 atoms, 48 k-points): 27 s on 16 vCPUs (Intel Xeon).", "r²SCAN single point with band energies, 2 runs (64 atoms, 12 k-points): 5 s (bands at 4 k-points) and 41 s (bands at 39 k-points) on 16 vCPUs.", "r²SCAN+SOC single point with band energies (64 atoms, 12 k-points, with a search for the band edges over many further k-points): 17 s on 16 vCPUs (AMD EPYC).", "Together these used 56 vCPU-minutes.", "Of these, the runs added for a study of the band edges with spin–orbit coupling (methods run: r²SCAN, r²SCAN+SOC) used 26 vCPU-minutes.", "A calculation may also rest on runs that weren't added for it."]}}